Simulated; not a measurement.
{"formula": "MgCuSn", "space_group": "P-62m", "property": "plasma frequency and Fermi velocity", "method": {"name": "r²SCAN", "program": "The DFT code and BoltzTraP2 26.3.1", "known_error": "In our tests on 28 metals, its plasma frequencies missed the measured ones by 13% in the median and were mostly too high, most of all in the magnets Fe and FeSn, at 1.7 and 2.6 times the measured."}, "notes": ["BoltzTraP2 interpolated the bands from 273 irreducible k-points. The sums over the Fermi surface are at 300 K, without spin–orbit coupling. The plasma frequency is Drude's, unscreened. All electrons are taken to have one mean free path λ, which isn't calculated. Correlations that make electrons heavier are left out."], "structure": {"cell": {"a": 7.319, "c": 3.603}, "sites": [["Mg", "3f", 0.3838, 0, 0], ["Cu", "1a", 0, 0, 0], ["Cu", "2d", "1/3", "2/3", 0.5], ["Sn", "3g", 0.7194, 0, 0.5]], "relaxed_in": "r²SCAN", "starting_structure": "a calculated one from the Open Quantum Materials Database"}, "values": {"plasma_frequency_eV": 6.15, "rms_fermi_velocity_1e5_m_per_s": 9.88, "resistivity_times_mean_free_path_1e-16_ohm_m2": 13.6, "lowest_plasma_frequency_eV": 4.87, "highest_plasma_frequency_eV": 8.13, "resistivity_times_mean_free_path_along_best_axis_1e-16_ohm_m2": 8.61, "resistivity_times_mean_free_path_along_worst_axis_1e-16_ohm_m2": 19.3}, "ground_state": {"method": "r²SCAN", "program": "dft", "energy_above_hull_meV_per_atom": 110, "magnetic_order": "none"}, "notes_on_the_results": {"notes": ["The plasma frequency is 4.87 eV in the ab plane and 8.13 along c, with a root mean square of 6.15. On their own k-mesh, these sums have 0.28 states per eV and atom at the Fermi level.", "The resistivity times λ is 19.3 × 10⁻¹⁶ Ω m² in the ab plane and 8.61 along c, with a harmonic mean of 13.6.", "The remaining notes are on the crystal's structure and ground state.", "The crystal lies 110 meV per atom above another structure of this formula, one from the Materials Project in space group F-43m."]}, "run_times": {"this_property": ["r²SCAN single point with band energies, 2 runs (9 atoms, 297 k-points): 33 s (bands at 56 k-points) and 47 s (bands at 120 k-points) on 4 vCPUs (Intel Xeon).", "r²SCAN single point with band energies, 3 runs (9 atoms, 297 k-points): from 23 s (bands at 320 k-points) to 35 s (bands at 273 k-points) on 16 vCPUs (Intel Xeon), summing to 90 s.", "BoltzTraP2, band interpolation and Boltzmann transport, 3 runs (9 atoms, 6 bands): from 14 s (273 irreducible k-points) to 17 s (120 irreducible k-points) on 4 vCPUs (AMD EPYC), summing to 46 s.", "Together these used 32 vCPU-minutes."]}}